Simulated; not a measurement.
{"formula": "PtIn2", "space_group": "Fm-3m", "property": "phonon-limited electrical resistivity", "method": {"name": "Harmonic phonons and their coupling to the electrons by linear response in r²SCAN, without spin–orbit coupling, and then the Boltzmann equation, whose result our own script scales to the converged plasma energy", "program": "dft", "known_error": "In our tests it gave 0.35 to 1.6 times the measured resistivities of 37 compounds, and typically 0.85 times."}, "notes": ["The mesh of phonons stands for a supercell 14 Å wide. The electrons' smearing of 0.4 eV, with which the phonons were calculated, can hide a weak charge-density wave. For the sums over the Fermi surface, the phonons and their coupling were interpolated onto a much denser mesh.", "The wire is a square one along an edge of the cubic cell, whose walls scatter every electron diffusely. Wires in other directions may differ: in our two tests on cubic metals, they gave up to 7% more in NiAl, and about twice as much in ReO₃.", "Spin–orbit coupling is left out, which may matter with Pt.", "In our tests on 20 superconductors, λ in r²SCAN was typically 1.5 times the value inferred from experiment."], "caution": "Some of these results are doubtful; see the notes after them.", "structure": {"cell": {"a": 6.404}, "sites": [["Pt", "4a", 0, 0, 0], ["In", "8c", 0.25, 0.25, 0.25]], "relaxed_in": "r²SCAN", "starting_structure": "a measured one from the Crystallography Open Database"}, "values": {"resistivity_300K_microohm_cm": 5.8, "resistivity_rise_300K_percent_per_K": 0.35, "resistivity_77K_microohm_cm": 1.2, "resistivity_of_8nm_wire_along_best_of_three_axes_300K_microohm_cm": 17, "current_weighted_mean_free_path_300K_nm": 17, "drude_lifetime_300K_fs": 13, "electronic_thermal_conductivity_by_wiedemann_franz_300K_W_per_m_K": 130, "plasma_energy_eV": 8.0, "root_mean_square_fermi_speed_1e6_m_per_s": 1.2, "states_of_both_spins_at_fermi_level_per_eV_per_atom": 0.37, "electron_phonon_coupling_lambda": 0.34, "transport_electron_phonon_coupling": 0.31, "phonon_energy_below_which_half_of_the_transport_coupling_lies_meV": 12, "phonon_energy_below_which_half_of_the_resistivity_at_77K_lies_meV": 11}, "ground_state": {"method": "r²SCAN", "program": "dft", "energy_above_hull_meV_per_atom": 0, "magnetic_order": "none"}, "notes_on_the_results": {"notes": ["In μΩ cm, the resistivity is 1207 times the transport coupling, λ_tr, over the square of the plasma energy in eV, times 0.98 for how fully 300 K excites the phonons, and times 1.00 for the rest: the current favours the states that scatter least, and the bands change within kT of the Fermi level. The rise with temperature and the value at 77 K are by Ziman's formula, which at 77 K lay 10 to 80% above the full Boltzmann equation in our tests.", "The mean free path isn't scaled to the converged plasma energy, and its convergence with the mesh for the Fermi surface wasn't checked. With an eighth of the points on the mesh for the Fermi surface, the resistivity comes out within 1%, and the wire's differs by 3%. The full mesh's density of states is within 3% of the converged one. The phonons' own mesh wasn't refined. The phonons were calculated directly at none of the wavevectors that would double the primitive cell, so an instability there could be missed."]}, "run_times": {"this_property": ["r²SCAN single point (3 atoms, 5×5×5 k-mesh): 5 s on 4 vCPUs (AMD EPYC).", "r²SCAN relaxation, 2 runs (3 atoms, 2 steps): 7 s (8×8×8 k-mesh) and 11 s (15×15×15 k-mesh) on 4 vCPUs (AMD EPYC).", "r²SCAN DFPT electron–phonon coupling with its ground state, Boltzmann resistivity and Eliashberg equations (3 atoms, 9×9×9 k-mesh, 3×3×3 q-mesh, 26×26×26 fine k- and q-mesh): 7.8 min on 16 vCPUs (AMD EPYC).", "Together these used 2.1 vCPU-hours."]}}